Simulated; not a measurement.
{"formula": "NiCrSe4", "space_group": "C2/m", "property": "magnetocrystalline anisotropy and orbital moments", "method": {"name": "r²SCAN with spin–orbit coupling, in the projected form, by second variation, summed by tetrahedra", "program": "dft", "known_error": "On 20 ferromagnetic metals in our tests, given their measured structures and orders, it had the measured easy direction for 16 and the anisotropy constant within a factor of two for 10, but another order can reverse its sign. r²SCAN has no unique form for spins that can tilt. On 60 random magnets with small cells, in the DFT code but with smearing, older PAW data and coarser k-meshes, the spin–orbit part in its multicollinear form, which we trust less, differed from the projected form's by a median of 21%, and had the other sign for 6. In the projected form, second variation came within 10% of self-consistent runs for 56 of the 58 of those that had both."}, "notes": ["In the calculated order, spins are parallel out to 3.53 Å, and opposed in all of the Cr–Cr pairs at 6.15 Å and in half at 6.46 Å. The real crystal's pattern can be another.", "The anisotropy is for 0 K, and includes the dipolar energy. We haven't tested the orbital moments against measurements.", "An element's sites are numbered as they come in the structure.", "The remaining notes are on the crystal's structure and ground state.", "Without a U, r²SCAN+rVV10 can turn an insulating sulfide or selenide with moments into a metal, as r²SCAN did GaV₄S₈ in our tests, though most such metals had no gap in HSE06 either.", "r²SCAN+rVV10 can give a metal moments that are too large, or that the real one lacks, and can choose the wrong order."], "structure": {"cell": {"a": 12.417, "b": 3.531, "c": 6.151, "beta": 119.59}, "sites": [["Ni", "2a", 0, 0, 0], ["Cr", "2d", 0, 0.5, 0.5], ["Se", "4i", 0.125, 0, 0.4492], ["Se", "4i", 0.38, 0, 0.0364]], "relaxed_in": "r²SCAN+rVV10", "starting_structure": "a calculated one from the Alexandria database"}, "values": {"anisotropy_constant_MJ_per_m3": 0.93, "anisotropy_energy_meV_per_magnetic_atom": 0.68, "easy_axis": "[302]", "hard_axis": "[0.10 0 1]", "direction_is_clear_of_the_k_point_error": true, "orbital_moments_μB": {"spins along [302]": {"Cr": -0.01, "Se1": 0.006}, "spins along b": {"Cr": -0.016, "Se1": 0.003}}}, "ground_state": {"method": "r²SCAN+rVV10", "program": "dft", "energy_above_hull_meV_per_atom": 51, "magnetic_order": "antiferromagnetic"}, "notes_on_the_results": {"notes": ["Spin–orbit coupling is added to the collinear state by second variation. In r²SCAN the spin moments within atomic spheres are Cr ±2.65, Se1 ±0.13, Se2 ±0.04 μB.", "The easiest direction is [302]. Spins along b cost 0.68 meV per magnetic atom more, and along [0.10 0 1], the hardest, 1.02. The barrier between the first two is K = 0.93 MJ/m³, to within about 0.10 from the k-points and how they are summed.", "In meV per magnetic atom, the energy along b less that along [302] is made of +0.56 from spin–orbit coupling in second variation with smearing, +0.14 from removing the smearing and −0.03 from the dipolar fields between the atoms (without a sample's shape). Half the change in each element's spin–orbit energy is Ni +0.02, Cr +0.02, Se +0.45. That splits what two elements cause together equally between them, and would add up to the first part if second order were exact.", "Orbital moments are means over a site's atoms, projected on orthogonalised (Löwdin) atomic orbitals, in second variation, and positive where parallel to the atom's spin.", "The dipolar part is summed over the spin density of the run without spin–orbit coupling. It leaves out each atom's field on itself, taking an atom to be all the points that lie nearest to it.", "In its projected form, r²SCAN sees the spin density only along the direction that is being tested, so a tilt of the spins away from that direction has no exchange field.", "The finest k-mesh has 6,075 points. The directions' energies are summed on it by tetrahedra, which have no smearing but converge more slowly with the k-mesh. The density, the spin and orbital moments and the elements' shares have a Gaussian smearing of 0.1 eV. The PAW data and the cutoff, of 528 eV, are the defaults of the DFT code."]}, "run_times": {"this_property": ["r²SCAN single point (12 atoms, 225 k-points, spin-polarised): 56 s on 8 vCPUs (Intel Xeon).", "NumPy and SciPy, dipolar sum over the spin density: 10 s on 8 vCPUs (Intel Xeon).", "r²SCAN single point with force-theorem magnetic anisotropy, continued from the converged state, 2 runs (12 atoms, 225 k-points, spin-polarised): 9.6 min (1,800-point k-mesh for the non-self-consistent bands) and 24 min (6,075-point k-mesh for the non-self-consistent bands) on 8 vCPUs (Intel Xeon).", "Together these used 4.6 vCPU-hours."]}}